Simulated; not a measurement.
{"formula": "TiSnGeO6", "space_group": "P-31c", "property": "phonon spectrum", "method": {"name": "harmonic phonons by finite displacements in r²SCAN", "program": "The DFT code for the forces and phonopy 4.13 for the interpolation, with our own scripts for the force constants and sums", "known_error": "In our tests of r²SCAN on insulators without moments, the highest optical frequency at Γ, without any longitudinal shift, was typically 1.3% from the measured one (91 crystals) and the entropy at 298 K 1.2% (62), with nine in ten within about 6 and 4%, but one soft polar mode was 30% too low."}, "notes": ["The force constants are from frozen waves at 4 distinct wavevectors, on a superlattice that is at least 9 Å across.", "The LO–TO splitting is from Born charges and ε∞ found by perturbation theory with r²SCAN.", "The optical frequencies at Γ are without the shift of the longitudinal modes.", "On a superlattice under 10 Å across the displacements may be off by 5% or more, since it has few of the long waves on which they rest.", "The sums over the modes are given whether or not the crystal survives to each temperature, and leave out anharmonicity and thermal expansion.", "An instability between the calculated wavevectors could be missed, as could a weak one to a uniform strain.", "The Debye temperature is that of a Debye spectrum with the same mean frequency, and can lie far from the usual one, which rests on the sound waves.", "The dispersion's lines are in the reciprocal axes of the conventional cell, and run from Γ up to the wave that doubles the primitive cell. A point with * is interpolated, which is least sure for the lowest branches, and can make a real mode imaginary. At ζ = 0 the longitudinal modes have their shift for that direction. On a superlattice under 10 Å across, a low mode with * can be off by half or more, as one was in our test of HfVGe.", "The values leave out spin–orbit coupling.", "The remaining notes are on the crystal's structure and ground state.", "The gap in r²SCAN is typically 20 to 30% too narrow, by our tests."], "values": {"has_imaginary_modes": false, "highest_frequency_cm-1": 767, "optical_frequencies_at_gamma_cm-1": [129, 135, 160, 160, 161, 161, 209, 224, 234, 244, 244, 258, 258, 304, 304, 317, 317, 333, 333, 367, 387, 388, 388, 391, 391, 423, 453, 453, 458, 475, 475, 483, 483, 502, 502, 527, 531, 537, 537, 558, 591, 591, 626, 626, 641, 657, 676, 676, 735, 737, 762], "highest_longitudinal_frequency_at_gamma_cm-1": 767, "frequencies_at_zone_boundary_cm-1": {"A": [85, 85, 85, 85, 126, 126, 148, 148, 220, 220, 220, 220, 268, 268, 278, 278, 278, 278, 328, 328, 328, 328, 371, 371, 389, 389, 389, 389, 445, 445, 458, 458, 458, 458, 507, 507, 507, 507, 538, 538, 548, 548, 548, 548, 650, 650, 659, 659, 659, 659, 736, 736, 764, 764], "M": [91, 131, 139, 139, 145, 155, 160, 176, 182, 197, 206, 234, 245, 256, 277, 290, 295, 300, 301, 351, 355, 357, 357, 364, 367, 388, 406, 409, 420, 436, 439, 454, 468, 476, 490, 506, 514, 526, 536, 548, 558, 569, 581, 582, 593, 612, 614, 655, 689, 702, 727, 731, 739, 745], "L": [120, 120, 139, 139, 140, 140, 166, 166, 195, 195, 218, 218, 244, 244, 271, 271, 319, 319, 325, 325, 349, 349, 361, 361, 389, 389, 398, 398, 428, 428, 443, 443, 465, 465, 508, 508, 527, 527, 541, 541, 550, 550, 587, 587, 609, 609, 629, 629, 697, 697, 731, 731, 739, 739]}, "dispersion_cm-1": {"(ζ, 0, 0)": {"ζ = 0": [0, 0, 0, 129, 135, 160, 161, 161, 165, 209, 224, 234, 244, 246, 258, 258, 304, 304, 317, 333, 333, 367, 387, 387, 388, 391, 391, 396, 423, 453, 458, 460, 475, 475, 483, 502, 502, 527, 531, 537, 537, 558, 582, 591, 626, 626, 641, 657, 672, 676, 735, 737, 762, 767], "ζ = 1/4*": [81, 89, 121, 137, 140, 143, 146, 170, 176, 207, 207, 219, 239, 250, 265, 273, 287, 308, 336, 338, 351, 358, 371, 378, 383, 398, 401, 404, 430, 433, 445, 460, 469, 478, 491, 504, 512, 529, 530, 539, 539, 569, 578, 589, 602, 614, 643, 649, 676, 691, 731, 736, 747, 759], "ζ = 1/2": [91, 131, 139, 139, 145, 155, 160, 176, 182, 197, 206, 234, 245, 256, 277, 290, 295, 300, 301, 351, 355, 357, 357, 364, 367, 388, 406, 409, 420, 436, 439, 454, 468, 476, 490, 506, 514, 526, 536, 548, 558, 569, 581, 582, 593, 612, 614, 655, 689, 702, 727, 731, 739, 745]}, "(ζ, ζ, 0)": {"ζ = 0": [0, 0, 0, 129, 135, 160, 161, 161, 165, 209, 224, 234, 244, 246, 258, 258, 304, 304, 317, 333, 333, 367, 387, 387, 388, 391, 391, 396, 423, 453, 458, 460, 475, 475, 483, 502, 502, 527, 531, 537, 537, 558, 582, 591, 626, 626, 641, 657, 672, 676, 735, 737, 762, 767], "ζ = 1/3*": [118, 118, 141, 141, 147, 148, 167, 178, 178, 186, 218, 218, 268, 279, 282, 282, 298, 298, 326, 326, 339, 339, 364, 364, 392, 392, 397, 402, 419, 429, 441, 450, 482, 482, 496, 500, 500, 516, 535, 535, 560, 560, 584, 585, 585, 626, 626, 635, 699, 699, 727, 735, 735, 746], "ζ = 1/2": [91, 131, 139, 139, 145, 155, 160, 176, 182, 197, 206, 234, 245, 256, 277, 290, 295, 300, 301, 351, 355, 357, 357, 364, 367, 388, 406, 409, 420, 436, 439, 454, 468, 476, 490, 506, 514, 526, 536, 548, 558, 569, 581, 582, 593, 612, 614, 655, 689, 702, 727, 731, 739, 745]}, "(0, 0, ζ)": {"ζ = 0": [0, 0, 0, 135, 151, 160, 160, 161, 161, 224, 234, 244, 244, 258, 258, 266, 304, 304, 317, 317, 333, 333, 367, 387, 388, 388, 391, 391, 423, 453, 453, 458, 475, 475, 483, 483, 502, 502, 527, 537, 537, 552, 591, 591, 626, 626, 641, 657, 676, 676, 735, 737, 762, 765], "ζ = 1/4*": [43, 43, 67, 124, 124, 136, 149, 187, 193, 193, 238, 238, 257, 263, 263, 268, 295, 295, 322, 322, 332, 332, 368, 380, 388, 388, 390, 390, 431, 453, 453, 455, 467, 467, 495, 495, 506, 506, 530, 537, 537, 548, 573, 573, 641, 641, 644, 655, 671, 671, 736, 737, 762, 765], "ζ = 1/2": [85, 85, 85, 85, 126, 126, 148, 148, 220, 220, 220, 220, 268, 268, 278, 278, 278, 278, 328, 328, 328, 328, 371, 371, 389, 389, 389, 389, 445, 445, 458, 458, 458, 458, 507, 507, 507, 507, 538, 538, 548, 548, 548, 548, 650, 650, 659, 659, 659, 659, 736, 736, 764, 764]}}, "density_of_states": {"bin_width_cm-1": 40, "percent_of_modes": [0, 1, 3, 9, 5, 6, 5, 5, 7, 9, 6, 7, 6, 7, 6, 5, 2, 3, 7, 0]}, "mean_frequency_cm-1": 410, "mean_frequency_by_element_cm-1": {"Ti": 318, "Sn": 195, "Ge": 272, "O": 484}, "debye_temperature_of_the_mean_frequency_K": 787, "widest_gap_cm-1": 12, "branch_groups": [{"branches": 50, "range_cm-1": [0, 702], "kinetic_energy_percent": {"O": 65, "Sn": 12, "Ge": 12, "Ti": 12}}, {"branches": 4, "range_cm-1": [714, 767], "kinetic_energy_percent": {"O": 92}}], "zero_point_energy_meV_per_atom": 76.3, "vibrational_free_energy_meV_per_atom": {"50 K": 76, "100 K": 75, "200 K": 69, "298 K": 57, "600 K": -16, "1000 K": -166}, "vibrational_entropy_J_per_K_mol_atoms": {"50 K": 0.5, "100 K": 2.8, "200 K": 9.1, "298 K": 15.3, "600 K": 29.8, "1000 K": 41.8}, "isochoric_heat_capacity_J_per_K_mol_atoms": {"50 K": 1.5, "100 K": 5.5, "200 K": 13.2, "298 K": 17.9, "600 K": 22.7, "1000 K": 24.1}, "isochoric_specific_heat_at_298_K_J_per_g_K": 0.479, "mean_on_site_force_constant_N_per_m": {"Ti": 355, "Sn": 338, "Ge": 411, "O": 245}, "rms_displacement_along_one_axis_at_298_K_Å": {"Ti": 0.062, "Sn": 0.054, "Ge": 0.056, "O": 0.066}, "rms_displacement_along_one_axis_at_0_K_Å": {"Ti": 0.038, "Sn": 0.03, "Ge": 0.034, "O": 0.051}, "rms_displacement_by_axis_at_298_K_Å": {"Ti": {"c": 0.072, "perpendicular to c": 0.057}, "Sn": {"c": 0.051, "perpendicular to c": 0.055}, "Ge": {"c": 0.063, "perpendicular to c": 0.053}, "O": {"c": 0.068, "perpendicular to c": 0.065}}}, "structure": {"cell": {"a": 4.95, "c": 8.871}, "sites": [["Ti", "2c", "1/3", "2/3", 0.25], ["Sn", "2b", 0, 0, 0], ["Ge", "2d", "2/3", "1/3", 0.25], ["O", "12i", 0.0093, 0.3528, 0.6331]], "relaxed_in": "r²SCAN", "starting_structure": "a calculated one from the Alexandria database"}, "ground_state": {"method": "r²SCAN", "program": "dft", "energy_above_hull_meV_per_atom": 63, "magnetic_order": "none"}, "notes_on_the_results": {"notes": ["The zone's boundary is listed only where a wave doubles the cell. The softest mode there has 38% of its kinetic energy on Sn, 26% on O, 22% on Ge and 14% on Ti, and moves the atoms mostly perpendicular to c."]}, "run_times": {"this_property": ["r²SCAN single point (18 atoms, 96 k-points): 17 s on 4 vCPUs (Intel Xeon).", "r²SCAN single point, 47 runs: from 6 s (18 atoms, 96 k-points) to 25 s (36 atoms, 48 k-points) on 16 vCPUs, summing to 14 min.", "r²SCAN DFPT permittivity and Born charges with their ground state (18 atoms, 75 k-points, further k-points of its own for the field's response): 11 s on 16 vCPUs (Intel Xeon).", "phonopy, phonon spectrum and thermal properties from given force constants (18 atoms): 6 s on 4 vCPUs (AMD EPYC).", "phonopy, phonon density of states from given force constants (18 atoms): 4 s on 4 vCPUs (AMD EPYC).", "phonopy, phonon dispersion from given force constants (18 atoms): 1 s on 4 vCPUs (AMD EPYC).", "Together these used 3.7 vCPU-hours."]}}